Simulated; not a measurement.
{"molecule": "TiCl3(dmae)", "what": "The cross section and rate for the ionisation of trichloro(2-dimethylaminoethoxo)titanium by electrons, with its polarisability, in the gas", "formula": "C4H10Cl3NOTi", "ligands": {"dmae": "2-dimethylaminoethoxo"}, "about": "Each species is calculated as one molecule in vacuum, in its lowest form found. Molecules are chosen to fill series, and some have never been made.", "series": ["The ions of MCl3(dmae), in the gas", "The ions of TiCl3X, in the gas"], "method": {"structure": "The lowest form found of the neutral, a singlet, from starts that the learned potential OrbMol-v2 proposed. It was relaxed in ωB97X-D3(BJ), in PySCF.", "cross_section": "The binary-encounter-Bethe (BEB) model of Kim and Rudd (Phys. Rev. A 50, 3954), a formula with no fitted constant, on the binding and kinetic energies of Hartree–Fock orbitals from PySCF 2.15.1. Those are in def2-TZVP. The level with the largest share (43%) of the orbital that ωB97X-D3(BJ)'s ion lacks is moved to ωB97M-V's vertical ionisation energy, as is any that lies above that, and the others keep Hartree–Fock's energies, which are often too deep. The rates depend strongly on those levels, so they're rougher than the peak. It's the total over all the ions that a collision gives, but leaves out excitation followed by autoionisation. Orbitals of like energies are listed together. Atoms beyond Ne have that basis uncontracted, and SBKJC core potentials, after Huo and Kim (Chem. Phys. Lett. 319, 576). Ionisation from those cores is left out.", "on_G₀W₀'s_levels": "The same sum, on ωB97X-D3(BJ)'s orbitals in that basis, with their binding energies from PySCF's G₀W₀ (density-fitted, by analytic continuation), and with no level moved. Each estimates a band of the photoelectron spectrum, without spin–orbit coupling, though beyond about 20 eV a real band often breaks up into satellites. Levels that DFT puts deeper than 40 eV only keep DFT's energies, and are marked so. A level's make-up is Löwdin's, in the free atoms' orbitals.", "dipole_and_polarisability": "ωB97M-V without its VV10 term, in PySCF, with all electrons in x2c-TZVPPall and diffuse functions. The polarisability is the electronic part alone, from the dipole in small static fields."}, "checks_against_measurements": ["On 1 measured peak cross section of a transition metal's compound, BEB on Hartree–Fock's levels is off by 0.30 Å² (2.0%), but that is too few to judge. BEB on G₀W₀'s levels is off by 9.7%.", "The rates, and the cross sections away from the peak, aren't checked.", "On 23 measured first photoelectron bands of transition metals' compounds (mostly closed shells), G₀W₀ is off by a mean of 0.25 eV (2.6%) and at most 0.7 eV, which passes the limit of 5% that was set beforehand. Their deeper levels aren't checked.", "On 16 measured polarisabilities (of hydrides, halides, three metallocenes and OsO4), ωB97M-V is off by a mean of 0.31 Å³ (3.6%), which passes the limit of 6% that was set beforehand, as do its trends. It had no case like this one, so this counts as unchecked."], "vertical_ionisation_energy_eV": {"ωB97M-V": 10.18, "PBE0-D3(BJ)": 9.78, "r²SCAN-D4": 9.48, "B2GP-PLYP-D3(BJ)": 10.12}, "Hartree–Fock_orbitals_[binding_eV,kinetic_eV,electrons]": [[11.4, 26.0, 2], [11.6, 29.8, 2, "moved to the ionisation energy"], [11.9, 35.3, 2], [12.1, 29.7, 2], [12.9, 29.7, 4], [13.1, 30.4, 4], [13.5, 40.7, 2], [13.8, 34.5, 4], [14.2, 26.7, 2], [14.9, 37.6, 4], [15.3, 33.6, 2], [16.0, 29.6, 2], [16.5, 40.5, 2], [17.1, 41.9, 2], [17.9, 35.2, 2], [18.4, 38.3, 2], [19.3, 30.1, 4], [22.6, 40.3, 2], [24.8, 41.1, 2], [26.9, 36.7, 2], [28.2, 41.0, 2], [28.7, 16.6, 4], [29.2, 15.5, 2], [34.9, 49.7, 2], [37.0, 68.2, 2], [54.3, 66.6, 6], [84.7, 37.8, 2], [307.3, 436.0, 8], [425.3, 602.0, 2], [559.9, 794.4, 2]], "BEB_cross_section_Å²": {"12 eV": 0.314, "15 eV": 2.39, "20 eV": 7.73, "30 eV": 15.8, "50 eV": 23.0, "70 eV": 24.8, "100 eV": 24.4, "200 eV": 19.7, "500 eV": 11.7, "1000 eV": 7.09}, "its_peak": {"eV": 78, "Å²": 24.9}, "BEB_rate_coefficient_for_Maxwellian_electrons_m³_per_s": {"kT = 2 eV": {"value": 3.5e-16, "with_the_methods'_highest_and_lowest_ionisation_energies": [3.5e-16, 4.1e-16]}, "kT = 3 eV": {"value": 3.5e-15, "with_the_methods'_highest_and_lowest_ionisation_energies": [3.5e-15, 3.8e-15]}, "kT = 5 eV": {"value": 2.7e-14, "with_the_methods'_highest_and_lowest_ionisation_energies": [2.7e-14, 2.8e-14]}, "kT = 10 eV": {"value": 1.6e-13, "with_the_methods'_highest_and_lowest_ionisation_energies": [1.6e-13, 1.6e-13]}}, "on_G₀W₀'s_levels": {"G₀W₀_levels_[binding_eV,kinetic_eV,electrons,make-up]": [[10.4, 29.5, 2, "81% Cl 3p"], [10.5, 34.2, 2, "64% Cl 3p"], [10.7, 34.3, 2, "70% Cl 3p"], [11.0, 34.3, 2, "70% Cl 3p"], [11.6, 36.7, 4, "50% Cl 3p, 20% O 2p"], [11.9, 27.2, 4, "78% Cl 3p"], [12.3, 38.6, 4, "55% Cl 3p"], [12.6, 36.9, 2, "62% Cl 3p"], [12.9, 28.3, 2, "80% Cl 3p"], [13.8, 37.3, 4, "46% C 2p, 26% H 1s"], [14.2, 34.4, 2, "52% C 2p, 32% H 1s"], [14.9, 30.9, 2, "55% C 2p, 34% H 1s"], [15.1, 39.3, 2, "50% C 2p"], [15.6, 42.9, 2, "38% C 2p, 28% O 2p"], [16.3, 35.8, 2, "44% C 2p, 20% H 1s"], [16.8, 38.5, 2, "47% C 2p"], [17.6, 30.2, 4, "50% C 2p"], [20.2, 41.7, 2, "30% H 1s, 24% C 2p"], [22.0, 42.6, 2, "33% C 2s, 27% H 1s"], [23.8, 16.9, 2, "90% Cl 3s"], [23.8, 37.6, 2, "45% C 2s, 29% H 1s"], [24.2, 18.6, 2, "81% Cl 3s"], [24.4, 15.8, 2, "86% Cl 3s"], [24.4, 40.8, 2, "40% C 2s"], [29.6, 52.5, 2, "38% N 2s, 21% C 2s"], [31.0, 66.0, 2, "52% O 2s"], [46.3, 65.4, 6, "98% Ti 3p", "DFT's"], [71.6, 37.1, 2, "97% Ti 3s", "DFT's"], [281.2, 435.5, 8, "99% C 1s", "DFT's"], [394.1, 601.4, 2, "100% N 1s", "DFT's"], [523.7, 793.8, 2, "100% O 1s", "DFT's"]], "BEB_cross_section_Å²": {"12 eV": 0.674, "15 eV": 4.03, "20 eV": 10.5, "30 eV": 19.7, "50 eV": 27.3, "70 eV": 29.0, "100 eV": 28.2, "200 eV": 22.4, "500 eV": 13.2, "1000 eV": 7.97}, "its_peak": {"eV": 74, "Å²": 29.0}, "BEB_rate_coefficient_for_Maxwellian_electrons_m³_per_s": {"kT = 2 eV": 5.7e-16, "kT = 3 eV": 5.2e-15, "kT = 5 eV": 3.7e-14, "kT = 10 eV": 2e-13}, "agreement": "Its first level, at 10.45 eV, is 2% above ωB97M-V's vertical ionisation energy without its spin–orbit shift. Its peak is 16% above that on Hartree–Fock's levels, and its rate at kT = 3 eV is 50% above theirs."}, "in_ωB97M-V": {"dipole_moment_D": 7.05, "mean_polarisability_Å³": 20.9}, "atoms_in_ωB97X-D3(BJ)_Å": "Ti 0.000 0.000 0.000; Cl -1.444 -1.159 -1.207; Cl 0.971 -1.626 1.134; Cl 1.823 0.680 -1.097; O -0.776 0.819 1.379; C -1.800 1.793 1.358; C -2.196 2.017 -0.097; N -0.966 1.961 -0.906; C -0.111 3.129 -0.614; C -1.272 1.939 -2.344; H -2.659 1.434 1.948; H -1.425 2.714 1.834; H -2.728 2.977 -0.234; H -2.852 1.202 -0.434; H 0.744 3.132 -1.299; H -0.686 4.064 -0.740; H 0.280 3.078 0.411; H -1.722 2.897 -2.661; H -0.341 1.773 -2.903; H -1.966 1.119 -2.563", "run_times": ["ωB97X-D3(BJ) relaxations of a neutral species, with its vibrations, and its single points in four functionals and with spin–orbit coupling, and its ions at that structure, its Hartree–Fock orbitals and its dipole in small fields, in PySCF (20 atoms): 1,592 s on 16 vCPUs (AMD EPYC).", "ωB97X-D3(BJ) single points of a neutral and its cation, with the neutral's Hartree–Fock orbitals and G0W0 levels, in PySCF (20 atoms): 467 s on 16 vCPUs (AMD EPYC)."]}